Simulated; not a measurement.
{"formula": "SrH2", "space_group": "Pnma", "property": "relaxed structure and ground state", "method": {"name": "LDA", "program": "dft", "in_general": "The crystal is relaxed with density functional theory in a plane-wave PAW code, using LDA, the local density approximation, with spin. DFT starts from a learned potential's guess (PET-MAD or PET-OMat) where that lies near the starting structure, and from the starting structure too where the guess goes far. A few collinear magnetic orders are tried wherever a moment survives, and the relaxation keeps the starting symmetry unless such an order lowers it. All this is at 0 K, for perfectly ordered crystals, without zero-point energy, spin–orbit coupling, a Hubbard U or long-range dispersion forces.", "caveats": ["Its PAW files were made for PBE, and in tests two programs' LDA formation energies typically differed by 0.01 eV per atom, and by 0.02 in oxides."]}, "values": {"volume_Å3_per_atom": 13.73, "density_g_per_cm3": 3.61, "formation_energy_eV_per_atom": -0.708, "band_gap_eV": 2.75, "least_direct_gap_eV": 3.57, "magnetic_order": "none"}, "structure": {"cell": {"a": 6.15, "b": 3.761, "c": 7.123}, "sites": [["Sr", "4c", 0.2399, 0.25, 0.1119], ["H", "4c", 0.3531, 0.25, 0.4282], ["H", "4c", 0.4728, 0.25, 0.817]], "relaxed_in": "LDA", "starting_structure": "a measured one, of the deuterated compound, from the Crystallography Open Database", "before_relaxation": {"space_group": "Pnma", "cell": {"a": 6.361, "b": 3.857, "c": 7.303}, "sites": [["Sr", "4c", 0.2393, 0.25, 0.1105], ["H", "4c", 0.37, 0.25, 0.42], ["H", "4c", 0.45, 0.25, 0.83]]}}, "measured": ["Measured at 293 K: a = 6.361 Å, b = 3.857 Å and c = 7.303 Å (European Journal of Solid State and Inorganic Chemistry 33, 453, 1996; COD 4030810). That crystal had deuterium in place of hydrogen. The relaxed volume is 8.1% smaller. In the measured cell, the relaxed fractional coordinates put every atom but H within 0.02 Å of its measured place, and every H within 0.18 Å."], "notes_on_the_results": {"notes": ["Relaxed SrH₂: space group Pnma, 12 atoms in the primitive cell, 13.73 Å³ per atom, 3.61 g/cm³", "Neighbours: Sr has 9 H at 2.36 to 2.72 Å. H1 has 4 Sr (3 at 2.36 and 1 at 2.40 Å). H2 has 5 Sr (1 at 2.54, 2 at 2.63 and 2 at 2.72 Å). The shortest Sr–Sr distance is 3.65 Å.", "DFT ends in this structure both from the starting structure and from a learned potential's guess.", "Formation energy: −0.708 eV per atom, from fcc Sr (space group Fm-3m) and H₂ molecules.", "Magnetism: no moments survive from a start with parallel spins.", "Band gap (LDA): 2.75 eV, indirect, from Γ to a point near k = (0.46, 0.36, 0). The least direct gap is 3.57 eV, at a point near k = (0, 0, 0.26). Here k is in the reciprocal axes of the conventional cell."]}, "run_times": {"this_calculation": ["LDA single point, 3 runs (12 atoms): from 5 s (54 k-points, spin-polarised) to 6 s (224 k-points) on 4 vCPUs (Intel Xeon), summing to 16 s.", "LDA relaxation, 2 runs (12 atoms, 5 steps): 5 s (54 k-points) and 5 s (45 k-points) on 4 vCPUs (Intel Xeon).", "LDA single point with band energies, 2 runs (12 atoms, 60 k-points): 5 s (bands at 21 k-points) and 7 s (bands at 88 k-points) on 4 vCPUs (Intel Xeon).", "Together these used 2.5 vCPU-minutes."]}}